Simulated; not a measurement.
{"material": "ScAg on Si(110)", "family": "metallic compounds on silicon and germanium", "design": {"semiconductor": "Si", "face": "(110)", "contact": "ScAg"}, "name": "ScAg on Si(110)", "semiconductor": "Si", "semiconductor_face": "(110)", "contact": "ScAg", "contact_structure": "relaxed from COD 1509537", "contact_space_group": "Pm-3m", "spin": "none, so any magnetic order is left out", "terminating_element": null, "segregated_element": null, "method": "Periodic cells of alternating semiconductor and contact, each with two interfaces and its own orientation of the contact, which takes the strain. The learned potential PET-MAD chose each cell's endings and arrangement. Our DFT code then relaxed all but the semiconductor's middle in r²SCAN (PAW, 480 eV). A barrier joins r²SCAN's Fermi level to the bulk's HSE06 band edges through the electrostatic potential in that middle, with spin–orbit coupling in the valence edge. It and the interface energy are means of the cell's two interfaces. The interface energy is against the bulk semiconductor and the strained contact, whose strain energy is the learned potential's, at the chemical potentials given, and against the pure element for any added atoms. A relaxation has settled once its forces are under 0.12 eV/Å and the next step promises under 0.03 eV, or once they are under 0.35 eV/Å and two steps have gained under 0.03 eV.", "check_against_measurements": {"summary": "This method failed its comparison with measurements on such contacts. Against published barriers of 12 compound contacts on Si and Ge, half of them sputtered nitrides and most with one reading, it was 0.30 eV off (root mean square). The difference between two contacts was 0.36 eV off, which is worse than the 0.26 eV of predicting none, and had the right sign in only 7 of 18 pairs that differ by 0.2 eV or more. Three of the nitrides, including the worst miss, had an amorphous layer at the interface, which the calculation lacks, but it fails without them too. SiGe and interface energies are unchecked. So these values are this method's, and aren't known to be a real contact's.", "properties": {}}, "notes": ["with one cell, the barrier is that of the arrangement found, and another search could give a different one", "every interface is clean and at 0 K; the search lets the outer 3 to 4 Å of each crystal mix, which for a reactive metal can take up most or all of the contact, as that may be only 11 Å thick", "the search is short and can miss the lowest arrangement, and the barriers have no image lowering or band bending", "the k-mesh is shifted to leave out the zone's centre, so states at a band's very edge aren't sampled; a negative barrier means that the Fermi level lies in the band, and its size is rough", "VASP supplied the band edges' small steps from the k-mesh to the true extrema, and the spin–orbit shift"], "electron_barrier_eV": 0.22, "hole_barrier_eV": 0.9, "hse06_band_gap_eV": 1.12, "interface_energy_J_per_m2": 0.12, "values_are": "means over the cells", "cells_without_a_result": 0, "barrier_standard_error_eV": 0.14, "barrier_standard_error_is": "from the 0.14 eV by which such a contact's cells usually scatter", "chemical_potentials_against_the_elements_eV": {"Si": 0.0, "Sc": -0.29, "Ag": -0.29}, "cells": [{"contact_face": "(110)", "contact_strains_percent": [-2.5, -2.5], "area_angstrom2": 62.8, "formula": "Ag24Sc28Si84", "electron_barrier_eV": 0.22, "hole_barrier_eV": 0.9, "interface_energy_J_per_m2": 0.12, "k_mesh": [4, 4, 1], "largest_force_eV_per_angstrom": 0.104, "relaxation_settled": true, "thickest_mixed_layer_angstrom": 0.0, "contact_atoms": 52, "contact_atoms_over_3.6_angstrom_from_the_semiconductors": 33, "structure_from_the_learned_potential": {"lattice_angstrom": [[3.846, 5.44, 0.0], [-7.693, 5.44, 0.0], [-3.335, 1.719, 42.646]], "species": ["Sc", "Sc", "Sc", "Sc", "Ag", "Ag", "Ag", "Ag", "Ag", "Ag", "Ag", "Ag", "Sc", "Sc", "Sc", "Sc", "Sc", "Sc", "Si", "Si", "Si", "Si", "Si", "Si", "Si", "Si", "Si", "Si", "Si", "Si", "Si", "Si", "Si", "Si", "Si", "Si", "Si", "Si", "Si", "Si", "Si", "Si", "Si", "Si", "Si", "Si", "Si", "Si", "Si", "Si", "Si", "Si", "Si", "Si", "Si", "Si", "Si", "Si", "Si", "Si", "Si", "Si", "Si", "Si", "Si", "Si", "Si", "Si", "Si", "Si", "Si", "Si", "Si", "Si", "Si", "Si", "Si", "Si", "Si", "Si", "Si", "Si", "Si", "Si", "Si", "Si", "Si", "Si", "Si", "Si", "Si", "Si", "Si", "Si", "Si", "Si", "Si", "Si", "Si", "Sc", "Si", "Si", "Si", "Sc", "Sc", "Sc", "Sc", "Sc", "Ag", "Ag", "Ag", "Ag", "Ag", "Ag", "Ag", "Ag", "Sc", "Sc", "Sc", "Sc", "Ag", "Ag", "Ag", "Ag", "Sc", "Sc", "Sc", "Sc", "Ag", "Ag", "Ag", "Ag", "Sc", "Sc", "Sc", "Sc"], "cartesian_positions_angstrom": [[-6.656, 4.83, -18.794], [0.915, 7.427, -18.8], [-0.984, 4.734, -18.53], [-4.759, 7.524, -18.524], [2.035, 4.903, -18.189], [-0.085, 1.921, -18.194], [-1.828, 7.605, -18.151], [-3.916, 4.657, -18.154], [-2.042, 3.206, -16.441], [-3.703, 9.056, -16.438], [-5.797, 6.121, -16.277], [0.059, 6.144, -16.282], [0.974, 3.412, -15.954], [-2.87, 6.13, -15.874], [-0.95, 8.852, -15.34], [2.898, 6.136, -15.294], [-1.59, 4.02, -13.802], [-4.153, 8.244, -13.801], [-6.594, 5.073, -13.661], [0.915, 1.982, -13.668], [1.035, 4.841, -13.668], [0.842, 7.193, -13.672], [-1.542, 6.808, -13.527], [-4.211, 5.46, -13.528], [-2.024, 2.735, -11.546], [-3.724, 9.524, -11.542], [0.05, 4.118, -11.54], [1.899, 2.702, -11.538], [-1.859, 8.072, -11.521], [-3.885, 4.193, -11.525], [-7.676, 5.457, -9.644], [1.923, 6.801, -9.646], [-0.009, 5.458, -9.614], [-5.742, 6.797, -9.614], [-1.916, 6.796, -9.572], [-3.834, 5.46, -9.57], [-1.911, 2.724, -7.704], [-3.846, 9.528, -7.705], [1.926, 2.726, -7.697], [0.012, 4.084, -7.7], [-1.92, 8.172, -7.676], [-3.838, 4.077, -7.678], [-1.92, 6.801, -5.764], [-5.765, 6.801, -5.773], [-1.919, 1.361, -5.777], [-3.841, 5.442, -5.763], [0.002, 0.004, -5.774], [0.003, 5.442, -5.772], [-3.846, 4.08, -3.846], [-3.846, 9.519, -3.846], [0.0, 4.08, -3.846], [-1.923, 8.159, -3.846], [1.923, 2.72, -3.846], [-1.923, 2.72, -3.846], [-1.923, 6.8, -1.923], [-5.77, 6.8, -1.923], [-1.923, 1.36, -1.923], [-3.846, 5.44, -1.923], [0.0, 0.0, -1.923], [0.0, 5.44, -1.923], [-3.846, 4.08, 0.0], [-3.846, 9.519, 0.0], [0.0, 4.08, 0.0], [-1.923, 8.159, 0.0], [1.923, 2.72, 0.0], [-1.923, 2.72, 0.0], [-1.923, 6.8, 1.923], [-5.77, 6.8, 1.923], [-1.923, 1.36, 1.923], [-3.846, 5.44, 1.923], [0.0, 0.0, 1.923], [0.0, 5.44, 1.923], [-3.846, 4.08, 3.846], [-3.846, 9.519, 3.846], [0.0, 4.08, 3.846], [-1.923, 8.159, 3.846], [1.923, 2.72, 3.846], [-1.923, 2.72, 3.846], [-1.922, 6.778, 5.745], [-5.784, 6.779, 5.768], [-1.92, 1.389, 5.787], [-3.856, 5.431, 5.787], [-0.022, -0.002, 5.758], [0.019, 5.452, 5.77], [-3.893, 9.442, 7.627], [-1.915, 8.164, 7.637], [-1.893, 2.781, 7.705], [0.031, 4.106, 7.701], [-3.847, 4.097, 7.745], [-5.824, 8.103, 7.712], [-1.925, 6.757, 9.502], [-3.919, 10.754, 9.534], [0.107, 5.467, 9.622], [-1.916, 1.487, 9.652], [-5.889, 6.777, 9.685], [-3.927, 5.433, 9.718], [-1.976, 8.012, 11.466], [-3.932, 9.224, 11.54], [1.773, 2.625, 11.704], [-1.654, 5.382, 11.818], [-2.178, 2.763, 11.773], [-4.119, 4.174, 11.777], [1.057, 4.884, 11.796], [-0.291, 0.918, 11.926], [-4.428, 6.604, 13.586], [-0.273, 3.54, 13.852], [-2.243, 9.194, 13.879], [1.189, 6.548, 13.974], [2.605, 3.989, 14.406], [-3.206, 3.984, 14.382], [-1.593, 6.379, 14.511], [0.462, 0.902, 14.621], [-3.374, 7.799, 16.249], [-5.158, 5.231, 16.274], [-1.434, 2.361, 16.388], [0.56, 5.165, 16.406], [1.503, 2.469, 16.717], [-0.476, 7.92, 16.765], [-2.311, 5.094, 16.805], [3.465, 5.088, 16.894], [2.417, 3.722, 19.396], [-1.444, 6.419, 19.397], [0.571, 1.106, 19.395], [-3.26, 3.849, 19.406], [-4.288, 6.499, 18.929], [-0.409, 3.759, 18.995], [-2.331, 9.193, 19.056], [1.469, 6.51, 19.031], [-3.375, 7.77, 21.378], [0.5, 5.088, 21.402], [-5.186, 5.204, 21.391], [-1.35, 2.473, 21.391], [-2.344, 5.134, 21.91], [1.491, 2.419, 21.903], [-0.432, 7.858, 21.691], [3.424, 5.134, 21.685]]}, "structure_relaxed_in_r2scan": {"lattice_angstrom": [[3.846, 5.44, 0.0], [-7.693, 5.44, 0.0], [-3.337, 1.722, 42.576]], "species": ["Sc", "Sc", "Sc", "Sc", "Ag", "Ag", "Ag", "Ag", "Ag", "Ag", "Ag", "Ag", "Sc", "Sc", "Sc", "Sc", "Sc", "Sc", "Si", "Si", "Si", "Si", "Si", "Si", "Si", "Si", "Si", "Si", "Si", "Si", "Si", "Si", "Si", "Si", "Si", "Si", "Si", "Si", "Si", "Si", "Si", "Si", "Si", "Si", "Si", "Si", "Si", "Si", "Si", "Si", "Si", "Si", "Si", "Si", "Si", "Si", "Si", "Si", "Si", "Si", "Si", "Si", "Si", "Si", "Si", "Si", "Si", "Si", "Si", "Si", "Si", "Si", "Si", "Si", "Si", "Si", "Si", "Si", "Si", "Si", "Si", "Si", "Si", "Si", "Si", "Si", "Si", "Si", "Si", "Si", "Si", "Si", "Si", "Si", "Si", "Si", "Si", "Si", "Si", "Sc", "Si", "Si", "Si", "Sc", "Sc", "Sc", "Sc", "Sc", "Ag", "Ag", "Ag", "Ag", "Ag", "Ag", "Ag", "Ag", "Sc", "Sc", "Sc", "Sc", "Ag", "Ag", "Ag", "Ag", "Sc", "Sc", "Sc", "Sc", "Ag", "Ag", "Ag", "Ag", "Sc", "Sc", "Sc", "Sc"], "cartesian_positions_angstrom": [[-6.669, 4.824, -18.757], [0.933, 7.43, -18.766], [-0.976, 4.741, -18.516], [-4.757, 7.516, -18.507], [2.027, 4.894, -18.173], [-0.075, 1.926, -18.181], [-1.825, 7.604, -18.144], [-3.907, 4.656, -18.153], [-2.007, 3.243, -16.422], [-3.732, 9.017, -16.414], [-5.794, 6.131, -16.277], [0.055, 6.128, -16.281], [0.973, 3.409, -15.932], [-2.87, 6.128, -15.872], [-0.945, 8.848, -15.422], [2.896, 6.129, -15.311], [-1.592, 4.041, -13.792], [-4.158, 8.216, -13.79], [-6.58, 5.052, -13.673], [0.9, 1.984, -13.66], [1.044, 4.833, -13.661], [0.831, 7.204, -13.671], [-1.557, 6.854, -13.55], [-4.192, 5.404, -13.548], [-2.021, 2.739, -11.543], [-3.733, 9.514, -11.542], [0.061, 4.118, -11.533], [1.878, 2.695, -11.532], [-1.862, 8.069, -11.525], [-3.892, 4.185, -11.525], [-7.68, 5.448, -9.641], [1.924, 6.802, -9.643], [-0.008, 5.46, -9.61], [-5.749, 6.79, -9.61], [-1.918, 6.798, -9.576], [-3.839, 5.454, -9.575], [-1.912, 2.724, -7.708], [-3.849, 9.523, -7.708], [1.921, 2.722, -7.7], [0.011, 4.087, -7.699], [-1.921, 8.17, -7.682], [-3.838, 4.079, -7.682], [-1.923, 6.807, -5.767], [-5.764, 6.802, -5.774], [-1.918, 1.364, -5.779], [-3.841, 5.437, -5.765], [0.001, -0.0, -5.777], [-0.0, 5.443, -5.772], [-3.846, 4.08, -3.846], [-3.846, 9.519, -3.846], [0.0, 4.08, -3.846], [-1.923, 8.159, -3.846], [1.923, 2.72, -3.846], [-1.923, 2.72, -3.846], [-1.923, 6.8, -1.923], [-5.77, 6.8, -1.923], [-1.923, 1.36, -1.923], [-3.846, 5.44, -1.923], [0.0, 0.0, -1.923], [0.0, 5.44, -1.923], [-3.846, 4.08, 0.0], [-3.846, 9.519, 0.0], [0.0, 4.08, 0.0], [-1.923, 8.159, 0.0], [1.923, 2.72, 0.0], [-1.923, 2.72, 0.0], [-1.923, 6.8, 1.923], [-5.77, 6.8, 1.923], [-1.923, 1.36, 1.923], [-3.846, 5.44, 1.923], [0.0, 0.0, 1.923], [0.0, 5.44, 1.923], [-3.846, 4.08, 3.846], [-3.846, 9.519, 3.846], [0.0, 4.08, 3.846], [-1.923, 8.159, 3.846], [1.923, 2.72, 3.846], [-1.923, 2.72, 3.846], [-1.921, 6.78, 5.747], [-5.783, 6.782, 5.768], [-1.919, 1.39, 5.789], [-3.856, 5.43, 5.783], [-0.019, -0.008, 5.761], [0.018, 5.448, 5.778], [-3.89, 9.448, 7.639], [-1.914, 8.159, 7.639], [-1.896, 2.776, 7.706], [0.027, 4.106, 7.71], [-3.849, 4.095, 7.734], [-5.821, 8.107, 7.708], [-1.924, 6.742, 9.496], [-3.9, 10.801, 9.513], [0.118, 5.46, 9.637], [-1.922, 1.495, 9.657], [-5.866, 6.793, 9.672], [-3.933, 5.42, 9.699], [-1.993, 8.069, 11.414], [-3.923, 9.285, 11.498], [1.854, 2.599, 11.74], [-1.674, 5.41, 11.847], [-2.222, 2.751, 11.811], [-4.126, 4.194, 11.763], [1.056, 4.848, 11.831], [-0.285, 0.969, 11.908], [-4.442, 6.571, 13.752], [-0.291, 3.575, 13.939], [-2.233, 9.158, 13.891], [1.22, 6.551, 14.032], [2.608, 3.971, 14.386], [-3.203, 3.989, 14.381], [-1.577, 6.374, 14.505], [0.444, 0.908, 14.596], [-3.367, 7.798, 16.264], [-5.169, 5.22, 16.284], [-1.43, 2.342, 16.446], [0.585, 5.197, 16.458], [1.504, 2.476, 16.712], [-0.479, 7.928, 16.742], [-2.312, 5.098, 16.771], [3.488, 5.078, 16.866], [2.413, 3.732, 19.358], [-1.432, 6.416, 19.354], [0.563, 1.102, 19.352], [-3.259, 3.844, 19.371], [-4.295, 6.501, 18.936], [-0.411, 3.757, 19.004], [-2.326, 9.188, 19.069], [1.464, 6.511, 19.035], [-3.37, 7.768, 21.358], [0.504, 5.092, 21.383], [-5.185, 5.21, 21.371], [-1.355, 2.462, 21.373], [-2.343, 5.13, 21.842], [1.489, 2.42, 21.826], [-0.438, 7.856, 21.633], [3.428, 5.132, 21.632]]}}], "notes_on_the_results": {"notes": ["the chemical potentials given are in the middle of the range that the two crystals allow; the search could add or remove atoms at those, as if from a reservoir, and the interface energy includes what that gained; had the two crystals been their only source, with pure elements left over, the same cells would give about 0.3 J/m², or less if those elements reacted in turn"]}, "run_times": ["structure search with the learned potential PET-MAD (136 atoms): 658 s on 16 vCPUs (AMD EPYC).", "r²SCAN relaxation in our DFT code (136 atoms): 75 s on 16 vCPUs (AMD EPYC).", "r²SCAN single point in our DFT code (136 atoms): 543 s on 16 vCPUs (AMD EPYC)."]}